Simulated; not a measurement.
{"formula": "RaCrAsO", "space_group": "P4/nmm", "property": "relaxed structure and formation energy", "method": {"name": "r²SCAN+rVV10", "program": "dft", "known_error": "On compounds with a large volume per atom in our tests, it missed measured formation enthalpies by 0.06 eV per atom and volumes by 1.7% on average."}, "notes": ["DFT took every step of the relaxation. No distortion of lower symmetry was looked for, except any that an order of spins or orbitals brings, so the crystal may be unstable against one.", "The values with spin–orbit coupling rest on a further run, with no atom moved and the spins started along c. All the others leave it out.", "The hull is built from a list of measured and predicted phases of these elements, in the same method. Most of those were relaxed by a learned potential and then loosely by DFT, which in a few left the potential's cell as it was.", "In our tests the cohesive energies of 22 transition metals missed by 0.4 eV per atom on average, and a compound carries its elements' errors in proportion.", "The states at the Fermi level are averaged over about 0.1 eV.", "Our list of phases has no other structure of this formula, so none was compared.", "Nearly all the compounds of Ra from which the hull is built are copies of like elements' compounds, so a missing competing phase is likelier than usual.", "Radium has no stable isotope, so this crystal is radioactive.", "r²SCAN+rVV10 can give a metal moments that are too large, or that the real one lacks, and can choose the wrong order."], "caution": "Some of these results are doubtful; see the notes after them.", "structure": {"origin_choice": 2, "cell": {"a": 4.399, "c": 10.034}, "sites": [["Ra", "2c", 0.25, 0.25, 0.3671], ["Cr", "2a", 0.75, 0.25, 0], ["As", "2c", 0.25, 0.25, 0.8798], ["O", "2b", 0.75, 0.25, 0.5]], "relaxed_in": "r²SCAN+rVV10", "before_relaxation": {"source": "a guess, made by putting other elements into another crystal's structure, with its cell estimated from like compounds, by learned potentials and a fit to DFT's volumes", "space_group": "P4/nmm", "origin_choice": 2, "cell": {"a": 4.257, "c": 11.794}, "sites": [["Ra", "2c", 0.25, 0.25, 0.3755], ["Cr", "2a", 0.75, 0.25, 0], ["As", "2c", 0.25, 0.25, 0.884], ["O", "2b", 0.75, 0.25, 0.5]]}}, "values": {"formation_energy_eV_per_atom": -1.252, "energy_above_hull_meV_per_atom": 393, "cohesive_energy_eV_per_atom": 4.09, "band_gap_eV": 0.0, "states_at_fermi_level_per_eV_per_atom": 0.6, "unenhanced_sommerfeld_coefficient_mJ_per_K2_per_mol_of_atoms": 1.41, "density_g_per_cm3": 6.31, "volume_Å3_per_atom": 24.28, "magnetic_order": "ferromagnetic", "kind_of_order_is_decided_in_this_method": false, "net_moment_μB_per_formula_unit": 3.55, "formation_energy_with_spin_orbit_eV_per_atom": -1.26, "band_gap_with_spin_orbit_eV": 0.0, "states_at_fermi_level_with_spin_orbit_per_eV_per_atom": 0.63, "dimensions_of_bonding": 3, "is_polar": false, "nearest_neighbours_Å": {"Cr–As": 2.51, "Ra–O": 2.57}, "neighbours": {"Ra": "4 O at 2.57 Å [RaO₄, all to one side, with angles of 74 and 118°]", "Cr": "4 As at 2.51 Å and 4 Cr at 3.11 Å [CrAs₄ tetrahedron, angles 103 to 123°]", "As": "4 Cr at 2.51 Å", "O": "4 Ra at 2.57 Å"}, "lowest_mixture_of_other_formulas": [{"formula": "RaCr2O4", "space_group": "Pmmn", "share_of_atoms": 0.438, "formation_energy_eV_per_atom": -2.611, "structure_is_by_analogy": true}, {"formula": "RaCr2As2", "space_group": "I4/mmm", "share_of_atoms": 0.312, "formation_energy_eV_per_atom": -0.687, "structure_is_by_analogy": true}, {"formula": "Ra5As4", "space_group": "Cmce", "share_of_atoms": 0.141, "formation_energy_eV_per_atom": -1.208, "structure_is_by_analogy": true}, {"formula": "Ra3As4", "space_group": "Fdd2", "share_of_atoms": 0.109, "formation_energy_eV_per_atom": -1.081, "structure_is_by_analogy": true}], "energy_above_that_mixture_meV_per_atom": 393}, "notes_on_the_results": {"notes": ["The crystal's relaxation moved far from the starting structure.", "Through its 4 O, Ra shares edges with 4 Ra, and corners with 4 Ra (Ra–O–Ra 118°). Through its 4 As, Cr shares edges with 4 Cr, and corners with 4 Cr (Cr–As–Cr 123°).", "The strongest bonds, judged by their lengths, form layers, but the longer bonds between those, of which the shortest is Ra–As at 3.98 Å, add up to enough for the network to count as three-dimensional. They wouldn't if all were about 0.1 Å longer, so calling it three-dimensional says little about how firmly the layers hold.", "The formation energy is relative to bcc Ra, antiferromagnetic bcc Cr, grey As and O₂ molecules.", "The magnetic order is undecided, since the lowest states are too close to rank with confidence."]}, "run_times": {"relaxation_and_ground_state": ["r²SCAN+rVV10 single point, 8 runs (8 atoms, spin-polarised): from 17 s (50 k-points) to 28 s (192 k-points, light settings) on 4 vCPUs (AMD EPYC), summing to 2.8 min.", "r²SCAN+rVV10 single point, 11 runs (spin-polarised): from 11 s (16 atoms, 72 k-points, light settings) to 95 s (32 atoms, 64 k-points, light settings) on 16 vCPUs, summing to 7.4 min.", "r²SCAN+rVV10 relaxation, 8 runs (spin-polarised): from 15 s (8 atoms, 196 k-points, 2 steps) to 6.0 min (32 atoms, 128 k-points, 7 steps) on 16 vCPUs, summing to 25 min.", "r²SCAN+rVV10 single point with band energies, 2 runs (8 atoms, 512 k-points, spin-polarised): 33 s (bands at 24 k-points) and 53 s (bands at 126 k-points) on 16 vCPUs (Intel Xeon).", "r²SCAN+rVV10 single point with density of states (8 atoms, 147 k-points, 1,176-point k-mesh for the density of states, spin-polarised): 75 s on 16 vCPUs (Intel Xeon).", "r²SCAN+rVV10+SOC single point with density of states (8 atoms, 147 k-points, 1,176-point k-mesh for the density of states): 2.8 min on 16 vCPUs (Intel Xeon).", "Together these used 10 vCPU-hours."]}}